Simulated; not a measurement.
{"title": "Pd dissolved in NbC", "series": ["Guests in NbC, between the sites", "Guests in NbC, on the C site", "Guests in NbC, on the Nb site", "Pd in conducting carbides, between the sites", "Pd in conducting carbides, on a metal's site", "Pd in conducting carbides, on a non-metal's site"], "method": "Plane-wave PAW DFT in our DFT code, in a neutral periodic cell of the ideal crystal, of fixed size, at 0 K, with no zero-point energy or spin–orbit coupling. The learned potentials PET-MAD-S 1.6 and PET-OMat-S 1.0 proposed starting structures, and give none of the values. r²SCAN relaxed them with quicker settings: a 2×2×2 k-mesh, a smearing of 0.2 eV, coarser grids, larger cores for a host's late metals, and plane waves that fade out around 390 eV. r²SCAN's energies are single points at those structures, on a 5×5×5 mesh (interpolated from a coarser one) with that cutoff at 390 eV and a search for lower electronic and magnetic states, and are extrapolated from a smearing of 0.1 eV to none. PBEsol, RPBE and optB86b-vdW gave single points on the coarse mesh, with spin only where r²SCAN has moments and with those structures stretched to each one's own lattice, and take r²SCAN's correction for the mesh.", "definitions": "A solution energy is that of putting one guest atom in the crystal, and is positive where that costs energy. The guest comes from face-centred cubic Pd. A removed host atom goes to a reservoir at either of two limits. Each is where the host meets that pure element (body-centred cubic Nb; diamond) or, if that comes first, where the other element's vacancies cost nothing. Each method has its own limits, which are named as in r²SCAN. These are outer bounds, which ignore antisites, the host's other compounds and any that the guest would form. A relaxation volume is by how much the defect would swell a free crystal, from the cell's pressure. The strain energy is roughly what that swelling would take off the solution energy, and hasn't been taken off. A route's highest saddle includes the making of any vacancy, and so is its activation energy in equilibrium, along its easiest direction. Routes and sites that aren't listed aren't compared, and may be lower.", "known_errors": "These solution energies haven't been checked against measurements. Interstitials' barriers in compounds haven't been checked against measurements. In compounds, activation energies were on average 51% off the measured ones, and 9 of 10 were too high. That misses our mark for the values. In tests, a final mesh 1.6 times as dense moved 9 solution energies by 0.03 eV on average (0.9% of their size, and 0.06 eV at most). Cells of twice the size moved 15 solution energies by 0.05 eV on average (1.4% of their size, and 0.19 eV at most). VASP in our DFT code's place moved 9 solution energies by 0.01 eV on average (0.3% of their size, and 0.03 eV at most).", "doubts": ["Some of these results are doubtful; see the notes after them."], "host": {"name": "NbC", "structure": "rock salt", "space_group": "Fm-3m (225)", "r²SCAN lattice constants, Å": [4.482, 4.482, 4.482], "r²SCAN bulk modulus, GPa": 311, "supercell": "128 sites, at least 12.68 Å from their images", "formation energy, eV per atom": {"r²SCAN": -0.69, "PBEsol": -0.63, "RPBE": -0.61, "optB86b-vdW": -0.65}, "r²SCAN mean Bader charges, e": {"Nb": 1.85, "C": -1.85}, "r²SCAN chemical potentials, in eV from the pure elements'": {"Nb-rich (where C vacancies cost nothing)": {"Nb": -1.32, "C": -0.06}, "C-rich": {"Nb": -1.38, "C": 0.0}}}, "sites": {"on the Nb site": {"solution energy, eV": {"against pure Nb": {"r²SCAN": 4.62, "PBEsol": 4.63, "RPBE": 4.47, "optB86b-vdW": 4.57}, "Nb-rich (where C vacancies cost nothing)": {"r²SCAN": 3.3, "optB86b-vdW": 3.4}, "C-rich": {"r²SCAN": 3.24, "optB86b-vdW": 3.27}}, "agreement": "r²SCAN, PBEsol, RPBE and optB86b-vdW put its value against pure Nb from 4.47 to 4.63 eV, a spread of 3% of r²SCAN's value.", "in r²SCAN": {"guest's nearest atoms' distances, Å": {"C": [2.29, 2.29, 2.29, 2.29, 2.29, 2.29]}, "guest's Bader charge, e": 0.44, "guest's Bader volume, Å³": 13.1, "guest's moment, μB": 0.0, "relaxation volume, Å³": 0.2, "those distances in the perfect crystal, Å": {"C": [2.24, 2.24, 2.24, 2.24, 2.24, 2.24]}, "guest's distance from the site, Å": 0.0, "largest move of a host atom, Å": 0.07, "strain energy of the fixed cell, eV": 0.0, "atoms around the guest (x y z from it, Å)": "C 0.00 2.29 0.00; C 0.00 0.00 2.29; C 2.29 0.00 0.00; C 0.00 -2.29 0.00; C -2.29 0.00 0.00; C 0.00 0.00 -2.29; Nb 0.00 2.23 2.23; Nb 2.23 0.00 2.23; Nb 2.23 2.23 0.00; Nb -2.23 0.00 -2.24; Nb 0.00 -2.23 -2.24; Nb -2.23 -2.23 0.01; Nb 0.00 2.24 -2.24; Nb -2.24 0.00 2.24; Nb 2.24 0.00 -2.24; Nb -2.24 2.24 0.00; Nb 2.24 -2.24 0.00; Nb 0.00 -2.24 2.24"}}, "on the C site": {"solution energy, eV": {"against pure C": {"r²SCAN": 3.08, "PBEsol": 3.09, "RPBE": 3.04, "optB86b-vdW": 3.09}, "Nb-rich (where C vacancies cost nothing)": {"r²SCAN": 3.02, "optB86b-vdW": 2.97}, "C-rich": {"r²SCAN": 3.08, "optB86b-vdW": 3.09}}, "agreement": "r²SCAN, PBEsol, RPBE and optB86b-vdW put its value against pure C from 3.04 to 3.09 eV, a spread of 2% of r²SCAN's value.", "in r²SCAN": {"guest's nearest atoms' distances, Å": {"Nb": [2.49, 2.49, 2.49, 2.49, 2.49, 2.49], "C": [3.18, 3.18, 3.18, 3.18, 3.18, 3.18, 3.18, 3.18, 3.18, 3.18, 3.18, 3.18]}, "guest's Bader charge, e": -1.02, "guest's Bader volume, Å³": 16.8, "guest's moment, μB": 0.0, "relaxation volume, Å³": 12.6, "those distances in the perfect crystal, Å": {"Nb": [2.24, 2.24, 2.24, 2.24, 2.24, 2.24]}, "guest's distance from the site, Å": 0.0, "largest move of a host atom, Å": 0.25, "strain energy of the fixed cell, eV": 0.11, "atoms around the guest (x y z from it, Å)": "Nb 0.00 -2.49 0.00; Nb -2.49 0.00 0.00; Nb 2.49 0.00 0.00; Nb 0.00 0.00 2.49; Nb 0.00 2.49 0.00; Nb 0.00 0.00 -2.49; C 0.00 2.25 -2.25; C -2.25 2.25 0.00; C -2.25 0.00 2.25; C 2.25 0.00 -2.25; C 2.25 2.25 0.00; C 2.25 -2.25 0.00; C -2.25 0.00 -2.25; C 2.25 0.00 2.25; C 0.00 2.25 2.25; C 0.00 -2.25 2.25; C -2.25 -2.25 0.00; C 0.00 -2.25 -2.25"}}, "added, as an interstitial": {"solution energy, eV": {"r²SCAN": 7.06, "PBEsol": 6.82, "RPBE": 6.78, "optB86b-vdW": 6.93}, "agreement": "r²SCAN, PBEsol, RPBE and optB86b-vdW put it from 6.78 to 7.06 eV, a spread of 4% of r²SCAN's value.", "in r²SCAN": {"form": "The guest is on a site of C, 0.06 Å from its centre. An atom of C (2.1 Å from the guest) lies off the sites, 1.51 Å from an atom of C.", "guest's nearest atoms' distances, Å": {"C": [2.13], "Nb": [2.47, 2.47, 2.5, 2.5, 2.53, 2.56]}, "guest's Bader charge, e": -0.85, "guest's Bader volume, Å³": 15.9, "guest's moment, μB": 0.0, "relaxation volume, Å³": 19.8, "atoms around the guest (x y z from it, Å)": "C 1.04 1.04 1.54; Nb 0.01 -2.47 -0.08; Nb -2.47 0.01 -0.08; Nb 2.50 0.07 -0.13; Nb 0.07 2.50 -0.13; Nb 0.00 0.00 -2.53; Nb -0.23 -0.23 2.54; C 0.15 2.08 2.17; C 2.08 0.15 2.17; C 2.25 -2.21 -0.05; C -2.21 2.25 -0.05; C -2.24 -2.24 -0.07; C -0.02 -2.32 2.21; C -2.32 -0.02 2.21; C 0.01 -2.24 -2.30; C -2.24 0.01 -2.30; C 2.26 0.02 -2.31; C 0.02 2.26 -2.31; C 2.36 2.36 -0.12", "strain energy of the fixed cell, eV": 0.27}}}, "compared": {"Nb-rich (where C vacancies cost nothing)": {"lowest of these sites": {"r²SCAN": "C site", "optB86b-vdW": "C site"}, "each route's highest saddle over the guest on its lowest site, or in a pair with a vacancy where that lies lower, eV": {"as an interstitial": {"r²SCAN": 6.52, "optB86b-vdW": 6.73}, "by Nb vacancies": {"r²SCAN": 6.94, "optB86b-vdW": 7.6}, "by C vacancies": {"r²SCAN": 3.08, "optB86b-vdW": 3.02}}, "such a pair's depth under the lowest site, with its vacancy paid for and with no clusters, eV": {"on C sites": {"r²SCAN": -0.02, "optB86b-vdW": 0.0}}, "lowest of these routes": {"r²SCAN": "by C vacancies", "optB86b-vdW": "by C vacancies"}}, "C-rich": {"lowest of these sites": {"r²SCAN": "C site", "optB86b-vdW": "C site"}, "each route's highest saddle over the guest on its lowest site, eV": {"as an interstitial": {"r²SCAN": 6.46, "optB86b-vdW": 6.6}, "by Nb vacancies": {"r²SCAN": 6.75, "optB86b-vdW": 7.22}, "by C vacancies": {"r²SCAN": 3.15, "optB86b-vdW": 3.14}}, "lowest of these routes": {"r²SCAN": "by C vacancies", "optB86b-vdW": "by C vacancies"}}}, "notes_on_the_results": {"doubts": ["In PBEsol and RPBE, unlike r²SCAN, this ideal crystal would gain by forming vacancies or its elements at any chemical potentials, so they have no values at the limits. In PBEsol that may come only from a slight distortion of the perfect supercell.", "The route as an interstitial has doubts, which its own record lists.", "The route by Nb vacancies has doubts, which its own record lists.", "The route by C vacancies has doubts, which its own record lists."]}, "run_times": ["r²SCAN relaxation of the perfect supercell, in our DFT code (128 atoms): 99 s on 16 vCPUs (AMD EPYC).", "r²SCAN single points at the full cutoff, on the fine mesh with a search for lower electronic states, and on the coarse mesh, in our DFT code (128 atoms): 658 s on 16 vCPUs (AMD EPYC).", "single points in PBEsol, RPBE, optB86b-vdW, in our DFT code (128 atoms): 96 s on 8 vCPUs (AMD EPYC).", "relaxations of a reference crystal or molecule in each functional, in our DFT code, 8 runs (1 to 8 atoms): 4 to 12 s each on 8 vCPUs (AMD EPYC, Intel Xeon).", "a search for single sites' forms with the learned potential PET-OMat-S 1.0, which only proposes structures, 2 runs (128 atoms): 63 to 84 s each on 4 vCPUs (AMD EPYC).", "r²SCAN relaxations of one site, in our DFT code, 2 runs (128 atoms): 90 to 103 s each on 8 vCPUs (AMD EPYC 9755).", "r²SCAN single points at the full cutoff, on the fine mesh with a search for lower electronic states, and on the coarse mesh, in our DFT code, 7 runs (128 to 129 atoms): 26 to 36 s each on one H100.", "single points in PBEsol, RPBE, optB86b-vdW, in our DFT code, 3 runs (128 to 129 atoms): 10 to 25 s each on one H100.", "a search for forms and paths with the learned potential PET-OMat-S 1.0, which only proposes structures (129 atoms): 524 s on 8 vCPUs (Intel Xeon).", "a stretch of the search for the lowest path, which is many r²SCAN relaxations and elastic bands, in our DFT code (129 atoms): 113 s on one H100."]}